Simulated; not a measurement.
{"formula": "Bi3Zn2Ta3O14", "space_group": "R-3m", "property": "electronic permittivity and Born charges", "method": {"name": "HSE06 perturbation theory, with the ions held, on the structure from r²SCAN", "program": "dft", "known_error": "In our tests of HSE06 on 19 crystals without moments, the electronic permittivity was typically 2% from the measured one, and at worst 35% too low."}, "notes": ["The indices and the reflectance, at normal incidence, hold well below the gap and above the vibrations, and the polarisability is by Clausius and Mossotti's relation. A single permittivity is a mean over directions, and the single index and the reflectance follow from the mean electronic permittivity. The principal indices are listed lowest first, and the birefringence is their spread.", "Tensors have x along a and y in the plane of a and b, and a Born tensor is that of the atom at its site's listed position, with a row for each direction of the field. An element's sites are numbered in the structure's order.", "The values leave out spin–orbit coupling.", "The remaining notes are on the crystal's structure and ground state.", "With spin–orbit coupling a gap in r²SCAN is usually too narrow, so it needn't be nearer the real one than the gap without."], "caution": "Some of these results are doubtful; see the notes after them.", "values": {"electronic_permittivity": 5.47, "refractive_index": 2.34, "principal_refractive_indices": [2.313, 2.313, 2.389], "birefringence": 0.076, "reflectance_below_the_gap": 0.161, "electronic_polarisability_Å3_per_formula_unit": 40.4, "electronic_permittivity_tensor": [[5.35, 0, 0], [0, 5.35, 0], [0, 0, 5.71]], "born_charges_e": [{"site": "Bi", "mean": 4.98, "tensor": [[4.91, 0, 0], [0, 5.4, 0.13], [0, 0.65, 4.63]]}, {"site": "Zn1", "mean": 2.32, "tensor": [[2.06, 0, 0], [0, 2.06, 0], [0, 0, 2.84]]}, {"site": "Zn2", "mean": 2.72, "tensor": [[2.94, 0, 0], [0, 2.94, 0], [0, 0, 2.28]]}, {"site": "Ta", "mean": 7.71, "tensor": [[7.22, 0, 0], [0, 7.63, 2.17], [0, 0.87, 8.27]]}, {"site": "O1", "mean": -2.63, "tensor": [[-2.89, 0, 0], [0, -2.89, 0], [0, 0, -2.12]]}, {"site": "O2", "mean": -3.19, "tensor": [[-2.76, -1.54, -0.2], [-1.54, -4.54, 0.11], [-0.37, 0.21, -2.26]]}, {"site": "O3", "mean": -3.12, "tensor": [[-2.38, -0.22, -0.4], [-0.22, -2.63, 0.23], [-0.23, 0.13, -4.33]]}]}, "structure": {"cell": {"a": 7.488, "c": 17.458}, "sites": [["Bi", "9d", 0.5, 0, 0.5], ["Zn", "3a", 0, 0, 0], ["Zn", "3b", 0, 0, 0.5], ["Ta", "9e", 0.5, 0, 0], ["O", "6c", 0, 0, 0.1066], ["O", "18h", 0.1275, 0.8725, 0.6837], ["O", "18h", 0.1476, 0.8524, 0.4451]], "relaxed_in": "r²SCAN", "starting_structure": "a calculated one from the Materials Project"}, "ground_state": {"method": "r²SCAN", "program": "dft", "energy_above_hull_meV_per_atom": 64, "magnetic_order": "none"}, "notes_on_the_results": {"notes": ["The structure's stability wasn't tested in HSE06. In r²SCAN a vibration at Γ is imaginary, at 131i cm⁻¹.", "The remaining notes are on the crystal's structure and ground state.", "Without spin–orbit coupling, a wide gap in r²SCAN of an oxide of Bi is typically within about 10% of the measured edge of absorption."]}, "run_times": {"this_property": ["HSE06 single point (22 atoms, 16 k-points): 13 s on 16 vCPUs (AMD EPYC).", "HSE06 DFPT permittivity and Born charges with their ground state (22 atoms, 16 k-points, further k-points of its own for the field's response): 2.0 min on 16 vCPUs (AMD EPYC).", "Together these used 35 vCPU-minutes."]}}